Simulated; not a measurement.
{"formula": "Y2CoGe3", "space_group": "Cm", "property": "optical response and colour of a metal", "method": {"name": "r²SCAN", "program": "dft", "known_error": "In our tests on 21 metals, its reflectance near 633 nm missed the measured one by 4 percentage points in the median, but by 19 to 28 in copper, TiN and AuAl₂, and in an earlier test by 38 in VN."}, "notes": ["The spectrum is that of independent particles, without local fields or spin–orbit coupling. The free electrons' damping isn't calculated, but taken as 0.1 eV. The transitions between bands are smeared by 0.1 eV, and their lifetimes, which would smooth peaks and dips, are left out.", "A reflectance is a flat surface's at normal incidence, and the colour is that of its mirror reflection in daylight. They and ε are means over polarisations. The film is free-standing and has that mean ε, and the sunlight is AM1.5G. The sphere is far smaller than the wavelength, and a value for a range is a mean over photon energy.", "The lowest plasmon is taken as the first energy at which ε₁ rises through zero with an ε₂ under 2, or under 5 if that zero is sharp. The strongest peak of energy loss can lie far higher. Over 8 eV ε₁ often grazes zero, so the plasmon can be many eV wide, and another zero could have counted. Its energy hasn't been tested against measurement.", "The remaining notes are on the crystal's structure and ground state.", "r²SCAN puts the magnetic metals Cr, Fe and Co too low in energy beside many of their compounds, so one that has been made can seem unstable, most of all where that element is among its competing phases."], "values": {"unscreened_plasma_energy_of_free_electrons_eV": 2.84, "least_unscreened_plasma_energy_over_polarisations_eV": 2.27, "polarisation_of_plasmon_and_onset": "in the direction in which the crystal conducts best", "lowest_plasmon_eV": 16.01, "interband_onset_eV": null, "reflectance_percent": {"450 nm": 48, "550 nm": 51, "633 nm": 54, "650 nm": 54}, "permittivity_at_633_nm": {"ε1": 1.1, "ε2": 22}, "interband_ε2": {"0.5 eV": 54, "0.75 eV": 45, "1 eV": 35, "1.25 eV": 26, "1.5 eV": 29, "2 eV": 21, "3 eV": 15, "5 eV": 9.5}, "colour_CIELAB": {"L*": 77, "a*": 0, "b*": 3, "C*": 3}, "sunlight_absorbed_by_an_opaque_piece_percent": 45, "daylight_through_a_10_nm_film_percent": 24, "width_of_hyperbolic_range_eV": 0.0, "absorption_of_a_small_sphere_in_water_um2_per_um3": {"400 to 700 nm": 14, "700 to 1350 nm": 4.8}, "mean_interband_ε2_from_800_to_2500_nm": 36}, "structure": {"cell": {"a": 10.499, "b": 4.152, "c": 6.96, "beta": 130.83}, "sites": [["Y", "2a", 0, 0, 0], ["Y", "2a", 0.1125, 0, 0.5861], ["Co", "2a", 0.3804, 0, 0.542], ["Ge", "2a", 0.3646, 0, 0.1815], ["Ge", "2a", 0.6591, 0, 0.9161], ["Ge", "2a", 0.7565, 0, 0.4312]], "relaxed_in": "r²SCAN", "starting_structure": "a calculated one from the Alexandria database"}, "ground_state": {"method": "r²SCAN", "program": "dft", "energy_above_hull_meV_per_atom": 120, "magnetic_order": "none"}, "notes_on_the_results": {"notes": ["The free electrons' plasma energy is 2.84 eV (3.2 along b, 3.0 at 60° from a and 2.3 at 19° from c). The plasmon is given for light polarised in the direction in which the crystal conducts best. That polarisation's ε₁ first rises through zero at 0.45 eV, but with an ε₂ of 71 that is too damped to count as a plasmon. The lowest zero that is sharp, or has little loss, is the plasmon at 16.01 eV.", "For light polarised in the direction in which the crystal conducts best, the ε₂ of the transitions between bands is already over 1 at 0.3 eV, the lowest energy that is looked at, so no onset is given. A clear window, in which it stays under 1 just above the plasmon, is looked for only where the plasmon lies under 5 eV.", "At 633 nm, by axis, ε is −2.5 + 24i perpendicular to the bc plane, −0.48 + 18i along b and 6.4 + 23i along c. Depending on the polarisation, the reflectance runs from 52 to 58%, a contrast of 6 points.", "The absorption of a small sphere of it in water has no strong, clear peak between 0.5 and 5 eV, but rises to 56 μm² per μm³ by 5 eV. The sphere's plasmon needs ε₁ near −3.5 and a small ε₂.", "From 1.51 eV to 2.88 eV, ε₁ is negative for one polarisation and positive for another, and that is the widest of several such stretches. But to count as hyperbolic it has to be larger in size than ε₂ in both, and no such range is 0.05 eV wide. Within that stretch it comes nearest at 2.04 eV, where ε is −3.1 + 21i perpendicular to the bc plane and 4.4 + 22i along c."]}, "run_times": {"this_property": ["r²SCAN single point with independent-particle optics (6 atoms, 576 k-points, 90 bands, k·p interpolation between the k-points): 2.7 min on 4 vCPUs (Intel Xeon)."]}}